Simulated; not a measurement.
{"formula": "RuP4", "space_group": "P-1", "property": "large polarons", "method": {"name": "r²SCAN, by Fröhlich's model and Feynman's solution of it, from the band masses, the Born charges and the vibrations at Γ", "program": "dft", "known_error": "In our tests on six simple semiconductors and halides, the electrons' coupling lay within 20% of the value that follows from measurements in five (listed by Devreese, arXiv:cond-mat/0004497) and was half of it in CuCl (whose measured phonon we took from memory), and holes, edges of d or f bands and compounds of Pb, Bi or Po weren't tested."}, "notes": ["Masses are in electron masses, at the polar phonons' energy from each band edge, and α is the Fröhlich coupling. The model leaves out short-range forces, which can trap a carrier whatever its α.", "Here k is in the reciprocal vectors of the cell that is given.", "The remaining notes are on the crystal's structure and ground state.", "The gap in r²SCAN is typically 20 to 30% too narrow, by our tests."], "caution": "Some of these results are doubtful; see the notes after them.", "structure": {"cell": {"a": 4.732, "b": 7.17, "c": 7.548, "alpha": 111.1, "beta": 90.37, "gamma": 100.52}, "sites": [["Ru", "1a", 0, 0, 0], ["Ru", "2i", 0.0587, 0.6265, 0.3291], ["P", "2i", 0.1787, 0.1616, 0.7849], ["P", "2i", 0.2059, 0.7042, 0.8759], ["P", "2i", 0.273, 0.4272, 0.4508], ["P", "2i", 0.3409, 0.914, 0.5625], ["P", "2i", 0.3912, 0.1691, 0.2316], ["P", "2i", 0.4016, 0.6317, 0.0993]], "relaxed_in": "r²SCAN", "starting_structure": "a measured one from the Crystallography Open Database"}, "values": {"electron_frohlich_coupling": 0.163, "electron_polaron_binding_meV": 6.4, "electron_polaron_mass_m_e": 0.51, "hole_frohlich_coupling": null, "hole_polaron_binding_meV": null, "hole_polaron_mass_m_e": null, "mean_longitudinal_polar_phonon_meV": 39}, "ground_state": {"method": "r²SCAN", "program": "dft", "energy_above_hull_meV_per_atom": 0, "magnetic_order": "none"}, "notes_on_the_results": {"notes": ["ε∞ is 15.36 and ε₀ is 19.0, and 1/ε∞ − 1/ε₀, as a mean over directions, is 0.0124. The longitudinal polar modes that screen most lie between 31 and 44 meV.", "Electrons, at a point near k = (−0.18, 0.06, 0.36): the conductivity mass is 0.49, and α uses ⟨√m⟩² = 0.51. Summed over the polar modes, α is 0.16, and with a mean phonon of 39 meV the length √(ħ/2mω) is 13.9 Å. The polaron is bound by 6.4 meV, and its mass is 0.51. Another valley at a point near k = (0.11, −0.5, 0.33), 0.10 eV further from the gap, is left out.", "Holes, at a point near k = (−0.23, 0.37, 0.23): the conductivity mass is 0.62, and α uses ⟨√m⟩² = 0.69. Summed over the polar modes, α is 0.19, and with a mean phonon of 39 meV the length √(ħ/2mω) is 11.9 Å. The polaron is bound by 7.6 meV, and its mass is 0.64. With the band's anisotropy, the coupling is taken to add to the polaron's mass as α = 0.21 would in a round band. By direction and band, the masses run from about 0.35 to 1.2 or more, so one mass stands for them only roughly. None of these numbers for the holes counts as a value, since in r²SCAN another valley at a point near k = (−0.34, 0.02, 0.03), or a flat stretch of the band, lies within 0.05 eV of their edge, and the model leaves that out.", "With so narrow a calculated gap, ε∞ and a light band's mass can be far off, and the polarons' values with them."]}, "run_times": {"this_property": ["r²SCAN DFPT Γ-point phonons, permittivity and Born charges with their ground state (15 atoms, 72 k-points, 240-point k-mesh for the density and further k-points of its own for the field's response): 2.2 min on 16 vCPUs (AMD EPYC).", "r²SCAN single point with band energies, 2 runs (15 atoms, 45 k-points, bands at 393 k-points): 12 to 13 s each on 16 vCPUs (AMD EPYC).", "r²SCAN single point with band energies, 8 runs (15 atoms, 45 k-points): from 10 s (bands at 1 k-point) to 14 s (bands at 30 k-points) on 4 vCPUs (Intel Xeon), summing to 96 s.", "Together these used 49 vCPU-minutes."]}}